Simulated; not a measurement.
{"formula": "C35H38O5", "space_group": "P1", "property": "orbital make-up of the electronic states", "method": {"name": "r²SCAN+rVV10, with Löwdin's projections of the states", "program": "our DFT code", "known_error": "In our tests on 61 crystals, our DFT code and VASP agreed within 0.05 eV on a centre and 1 point on a share nine times in ten, but another choice of orbitals often changes a share by 10 to 60% of itself, and typically moves a centre by 0.1 eV, or by 0.3 for an early metal's d and 0.7 for a metal's p."}, "notes": ["Our DFT code projects the states on free atoms' orbitals, made orthogonal by Löwdin's method, and our own script averages over energy, so counts and shares are approximate.", "A shell's centre is the mean energy of the middle 80% of its filled states, over all its element's atoms, and its marks are the means around their 10% and 90% points. Its count includes its share of the bonds, so a formally empty shell has one too.", "What a shell has below the lowest energy that is counted, as in the 2s bands of N, O and F, is left out, so its count can be short.", "Energies are from the valence-band top, and states are counted down to −12 eV. A shell may have gaps between its marks, so its centre is a mean and needn't be a level. Weight in a distant band can pull a mark far out, and the centre too.", "The shares of the highest filled and the lowest empty state are means over any states that are degenerate with them. Those within 0.3 eV can differ, since a flatter band nearby can outweigh that state.", "The rest of the states lies in shells that aren't named, such as most elements' outer s, or in no orbital, as between the atoms.", "The remaining notes are on the crystal's structure and ground state.", "In a crystal of molecules, the gap in r²SCAN+rVV10 was typically 35 to 45% narrower than by G₀W₀ in our tests."], "structure": {"cell": {"a": 8.031, "b": 9.713, "c": 9.805, "alpha": 79.74, "beta": 69.76, "gamma": 66.63}, "sites": [["C", "1a", 0, 0, 0], ["C", "1a", 0.0024, 0.144, 0.4316], ["C", "1a", 0.0701, 0.9386, 0.846], ["C", "1a", 0.0975, 0.2502, 0.4376], ["C", "1a", 0.1305, 0.3587, 0.1777], ["C", "1a", 0.1695, 0.9479, 0.0595], ["C", "1a", 0.1825, 0.8425, 0.1761], ["C", "1a", 0.1608, 0.7661, 0.8432], ["C", "1a", 0.2352, 0.2733, 0.2901], ["C", "1a", 0.2894, 0.7135, 0.6887], ["C", "1a", 0.3412, 0.7906, 0.2251], ["C", "1a", 0.3181, 1.0015, -0.0055], ["C", "1a", 0.3684, 0.542, 0.6901], ["C", "1a", 0.3735, 0.4686, 0.5779], ["C", "1a", 0.4404, 0.4547, 0.8009], ["C", "1a", 0.451, 0.3125, 0.5756], ["C", "1a", 0.4546, 0.7714, 0.6351], ["C", "1a", 0.4887, 0.8441, 0.1593], ["C", "1a", 0.4756, 0.9507, 0.0443], ["C", "1a", 0.4701, 0.8689, 0.5123], ["C", "1a", 0.5184, 0.299, 0.7986], ["C", "1a", 0.5243, 0.227, 0.6857], ["C", "1a", 0.595, 0.7254, 0.7041], ["C", "1a", 0.6259, 0.9143, 0.4563], ["C", "1a", 0.681, 0.401, 0.1096], ["C", "1a", 0.7507, 0.7704, 0.6487], ["C", "1a", 0.7561, 0.2449, 0.1085], ["C", "1a", 0.768, 0.8637, 0.5232], ["C", "1a", 0.7621, 0.4863, -0.003], ["C", "1a", 0.8452, 0.4949, 0.3852], ["C", "1a", 0.9121, 0.1714, 0.9935], ["C", "1a", 0.916, 0.4141, 0.8812], ["C", "1a", 0.9518, 0.4026, 0.4946], ["C", "1a", 0.978, 0.5033, 0.2361], ["C", "1a", 0.9885, 0.2585, 0.8788], ["H", "1a", 0.0243, 0.4672, 0.5164], ["H", "1a", 0.0098, 0.6543, 0.98], ["H", "1a", 0.0679, 0.8013, 0.2316], ["H", "1a", 0.0612, 0.2909, 0.1567], ["H", "1a", 0.1088, 0.0374, 0.387], ["H", "1a", 0.1069, 0.2067, 0.7857], ["H", "1a", 0.0786, 0.8624, 0.6263], ["H", "1a", 0.1807, 0.1985, 0.5139], ["H", "1a", 0.1752, 0.9855, 0.7747], ["H", "1a", 0.2271, 0.3806, 0.0739], ["H", "1a", 0.2468, 0.7241, 0.9176], ["H", "1a", 0.3136, 0.3377, 0.3033], ["H", "1a", 0.3458, 0.7122, 0.3185], ["H", "1a", 0.3108, 0.0858, 0.9059], ["H", "1a", 0.3145, 0.5346, 0.4928], ["H", "1a", 0.3406, 0.1656, 0.2469], ["H", "1a", 0.3627, 0.905, 0.4576], ["H", "1a", 0.4371, 0.5065, 0.8914], ["H", "1a", 0.4552, 0.2569, 0.4871], ["H", "1a", 0.577, 0.2346, 0.8845], ["H", "1a", 0.6114, 0.8046, 0.1984], ["H", "1a", 0.5864, 0.1057, 0.6825], ["H", "1a", 0.5873, 0.9965, -0.0036], ["H", "1a", 0.5594, 0.4565, 0.1997], ["H", "1a", 0.5876, 0.65, 0.7997], ["H", "1a", 0.6392, 0.9854, 0.3575], ["H", "1a", 0.6938, 0.179, 0.1971], ["H", "1a", 0.7058, 0.6077, -0.0005], ["H", "1a", 0.755, 0.4389, 0.3758], ["H", "1a", 0.753, 0.6079, 0.4207], ["H", "1a", 0.8608, 0.7301, 0.7017], ["H", "1a", 0.8471, 0.9213, 0.8333], ["H", "1a", 0.8477, 0.3886, 0.5976], ["H", "1a", 0.8913, 0.8964, 0.4778], ["H", "1a", 0.9025, 0.8424, 0.1107], ["H", "1a", 0.9162, 0.1221, 0.5405], ["H", "1a", 0.9086, 0.1899, 0.3629], ["H", "1a", 0.9813, 0.4788, 0.7928], ["O", "1a", 0.0129, 0.7077, 0.8852], ["O", "1a", 0.1773, 0.7667, 0.5922], ["O", "1a", 0.8527, 0.95, 0.0922], ["O", "1a", 0.9169, 0.9876, 0.7856], ["O", "1a", 0.9636, 0.6237, 0.166]], "relaxed_in": "r²SCAN+rVV10", "starting_structure": "a measured one from the Crystallography Open Database"}, "values": {"filled_shells": {"C 2p": {"electrons_per_atom": 2.9, "centre_eV": -4.16, "lower_mark_eV": -8.7, "upper_mark_eV": -0.5}, "H 1s": {"electrons_per_atom": 0.7, "centre_eV": -5.07, "lower_mark_eV": -9.5, "upper_mark_eV": -2.1}, "O 2p": {"electrons_per_atom": 4.7, "centre_eV": -3.62, "lower_mark_eV": -8.1, "upper_mark_eV": -0.6}}, "shares_within_0.3_eV_of_the_valence_band_top_percent": {"C 2p": 79, "O 2p": 19, "H 1s": 1, "the rest": 2}, "shares_within_0.3_eV_of_the_conduction_band_bottom_percent": {"C 2p": 60, "O 2p": 23, "H 1s": 11, "the rest": 6}, "shares_of_the_highest_filled_state_percent": {"C 2p": 80, "O 2p": 17, "H 1s": 1, "the rest": 2}, "shares_of_the_lowest_empty_state_percent": {"C 2p": 61, "O 2p": 23, "H 1s": 10, "the rest": 6}}, "ground_state": {"method": "r²SCAN+rVV10", "program": "our DFT code", "energy_above_hull_meV_per_atom": 156, "magnetic_order": "none"}, "notes_on_the_results": {"notes": ["The remaining notes are on the crystal's structure and ground state.", "Its volume ends 6% smaller than in the measured structure from which it began. The calculation leaves out thermal and zero-point expansion."]}, "run_times": {"this_property": ["Our DFT code, r²SCAN+rVV10 single point with density of states (78 atoms, 36 k-points, 336-point k-mesh for the density of states): 9.6 min on 16 vCPUs (Intel Xeon)."]}}